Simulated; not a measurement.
{"formula": "Zr4Co2N", "space_group": "Fd-3m", "property": "magnetic moments under pressure", "method": {"name": "r²SCAN, from cells of slightly less and more volume with the shape and atoms relaxed, at 0 K", "program": "dft", "known_error": "In our tests of r²SCAN on three strongly magnetic metals, the net moment's fall with pressure was within 12% of the measured one in two of them, but three times too small in YFe₂, and in 29 crystals whose d ln m/d ln V was 1 or more, another meta-GGA found no magnetic order in half, and typically differed by a factor of two in the rest."}, "notes": ["The remaining notes are on the crystal's structure and ground state.", "r²SCAN can give a metal moments that are too large, or that the real one lacks, and can choose the wrong order."], "structure": {"origin_choice": 2, "cell": {"a": 12.167}, "sites": [["Zr", "16c", 0, 0, 0], ["Zr", "48f", 0.4396, 0.125, 0.125], ["Co", "32e", 0.2096, 0.2096, 0.2096], ["N", "16d", 0.5, 0.5, 0.5]], "relaxed_in": "r²SCAN", "starting_structure": "a calculated one from the Materials Project"}, "values": {"log_moment_slope_with_log_volume": 2.6, "hydrostatic_bulk_modulus_GPa": 153}, "ground_state": {"method": "r²SCAN", "program": "dft", "energy_above_hull_meV_per_atom": 55, "magnetic_order": "antiferromagnetic"}, "notes_on_the_results": {"notes": ["With 2% less and more volume (steps of 0.02 in ln V), and the shape and atoms relaxed, in the same magnetic order, the pressure changes by +3.19 and −2.94 GPa, which is a bulk modulus of 153 GPa.", "The integral of the spin density's size, which is 0.54 μB per atom, changes by −5.34% when squeezed and by +5.05% when stretched, so d ln m/d ln V is 2.60."]}, "run_times": {"this_property": ["r²SCAN relaxation in a fixed cell, 3 runs (28 atoms, 6×6×6 k-mesh, spin-polarised, 3 steps): 73 to 91 s each on 16 vCPUs (AMD EPYC), summing to 4.0 min."]}}